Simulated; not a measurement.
{"formula": "La3PtGa5O14", "space_group": "P321", "property": "relaxed structure and formation energy", "method": {"name": "r²SCAN", "program": "dft", "known_error": "On oxides and halides in our tests, it missed measured formation enthalpies by 0.07 eV per atom and volumes by 1% on average. Its competing phases and elements may have used any of our builds. Put on one zero, their energies agreed within 0.13 meV per atom in nine of ten, but about one magnetic run in fifty ended in another state."}, "notes": ["The values with spin–orbit coupling rest on a further run, with no atom moved. All the others leave it out.", "The hull is built from a list of measured and predicted phases of these elements, in the same method. Most of those were relaxed by a learned potential and then loosely by DFT, which in a few left the potential's cell as it was.", "In our tests the cohesive energies of 22 transition metals missed by 0.4 eV per atom on average, and a compound carries its elements' errors in proportion.", "A label such as Ga1 counts that element's sites, in the structure's order.", "The formation energy is relative to double hcp La, fcc Pt, α-Ga and O₂ molecules.", "Our list of phases has no other structure of this formula, so none was compared.", "In our tests on compounds of Rh, Ir, Pd, Pt or Au with oxygen or a halogen, the gap in r²SCAN was typically 30 to 50% narrower than HSE06's, which may itself be too wide.", "With spin–orbit coupling a gap in r²SCAN is usually too narrow, so it needn't be nearer the real one than the gap without."], "caution": "Some of these results are doubtful; see the notes after them.", "structure": {"cell": {"a": 8.234, "c": 5.187}, "sites": [["La", "3e", 0.422, 0, 0], ["Pt", "1a", 0, 0, 0], ["Ga", "2d", "1/3", "2/3", 0.4696], ["Ga", "3f", 0.7567, 0, 0.5], ["O", "2d", "1/3", "2/3", 0.8179], ["O", "6g", 0.0833, 0.2217, 0.7605], ["O", "6g", 0.1472, 0.6893, 0.3044]], "relaxed_in": "r²SCAN", "before_relaxation": {"source": "a guess, made by putting other elements into another crystal's structure, and relaxing or resizing it with learned potentials", "space_group": "P321", "cell": {"a": 8.238, "c": 5.179}, "sites": [["La", "3e", 0.4219, 0, 0], ["Pt", "1a", 0, 0, 0], ["Ga", "2d", "1/3", "2/3", 0.4694], ["Ga", "3f", 0.757, 0, 0.5], ["O", "2d", "1/3", "2/3", 0.8179], ["O", "6g", 0.0842, 0.2229, 0.7611], ["O", "6g", 0.1484, 0.6913, 0.3034]]}}, "values": {"formation_energy_eV_per_atom": -2.482, "energy_above_hull_meV_per_atom": 0, "cohesive_energy_eV_per_atom": 5.59, "band_gap_eV": 2.81, "gap_is_direct": false, "least_direct_gap_eV": 2.89, "density_g_per_cm3": 6.46, "volume_Å3_per_atom": 13.24, "magnetic_order": "none", "formation_energy_with_spin_orbit_eV_per_atom": -2.487, "band_gap_with_spin_orbit_eV": 2.68, "least_direct_gap_with_spin_orbit_eV": 2.79, "dimensions_of_bonding": 3, "is_polar": false, "nearest_neighbours_Å": {"Ga–O": 1.81, "Pt–O": 2.02, "La–O": 2.42}, "neighbours": {"La": "8 O at 2.42 to 2.89 Å", "Pt": "6 O at 2.02 Å [PtO₆ octahedron, angles 86 to 103°]", "Ga1 and Ga2": "4 O at 1.81 to 1.87 Å [GaO₄, with angles of 99 to 132°]", "O1": "1 Ga at 1.81 Å and 3 La at 2.64 Å", "O2": "1 Ga at 1.83 Å, 1 Pt at 2.02 Å (Ga–O–Pt 116°) and 1 La at 2.42 Å", "O3": "2 Ga at 1.84 and 1.87 Å (118° apart) and 2 La at 2.48 and 2.89 Å"}, "shortest_distances_of_other_pairs_Å": {"Ga–Ga": 3.18, "Pt–Ga": 3.28, "La–Ga": 3.46, "La–Pt": 3.47}, "lowest_mixture_of_other_formulas": [{"formula": "La3Ga5O12", "space_group": "Ia-3d", "share_of_atoms": 0.606, "formation_energy_eV_per_atom": -2.747, "structure_is_from": "the Materials Project"}, {"formula": "La3Pt3O11", "space_group": "Pn-3", "share_of_atoms": 0.202, "formation_energy_eV_per_atom": -2.091, "structure_is_from": "the Materials Project"}, {"formula": "Ga2O3", "space_group": "C2/m", "share_of_atoms": 0.165, "formation_energy_eV_per_atom": -2.087, "structure_is_from": "the Materials Project"}, {"formula": "LaPt2O4", "space_group": "I4_1/a", "share_of_atoms": 0.028, "formation_energy_eV_per_atom": -1.785, "structure_is_by_analogy": true}], "energy_above_that_mixture_meV_per_atom": -3}, "notes_on_the_results": {"notes": ["A learned potential took the relaxation's first steps, and DFT finished it. Its relaxation looked for no distortion of lower symmetry, except any that an order of spins or orbitals brings. A separate calculation of its harmonic phonons, in the same method, gave an imaginary mode. That may mean that the crystal would distort at 0 K. These values are for the structure as given.", "Through its 8 O, La shares edges with 4 La, 1 Pt and 2 Ga, and corners with 8 Ga. Through its 6 O, Pt shares edges with 3 La, and corners with 6 Ga. Through its 4 O, Ga1 shares edges with 3 La, and corners with 3 La and 3 Ga (Ga–O–Ga 118°). Through its 4 O, Ga2 shares corners with 6 La, 2 Pt and 2 Ga (Ga–O–Ga 118°).", "The relaxed crystal is itself among the listed phases, one built by analogy with a form of La₃Ga₅SnO₁₄.", "No moments survive from a start with parallel spins.", "The band gap is indirect, from H to a point near k = (0.29, 0.35, 0.28). At their nearest, the two edges' k-points lie 0.26 Å⁻¹ apart. The least direct gap lies at a point near k = (0.32, 0.34, 0.44). Here k is in the reciprocal axes of the conventional cell."]}, "run_times": {"relaxation_and_ground_state": ["The learned potential PET-MAD, first guess at the structure, which DFT may not use (23 atoms): 14 s on 4 vCPUs (AMD EPYC).", "r²SCAN single point, 3 runs (23 atoms): from 19 s (36 k-points) to 41 s (175 k-points) on 4 vCPUs (AMD EPYC), summing to 90 s.", "r²SCAN relaxation (23 atoms, 36 k-points, 5 steps): 29 s on 4 vCPUs (AMD EPYC).", "r²SCAN single point with band energies, 3 runs (23 atoms, 36 k-points): from 15 s (bands at 59 k-points) to 23 s (bands at 82 k-points) on 16 vCPUs (AMD EPYC), summing to 54 s.", "r²SCAN+SOC single point with band energies, 2 runs (23 atoms, 36 k-points): 22 s (with a search for the band edges over many further k-points) and 28 s (bands at 11 k-points) on 16 vCPUs (AMD EPYC).", "Together these used 37 vCPU-minutes."]}}